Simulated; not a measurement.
{"film": "amorphous Na₂Si₂O₅", "guest": "Au", "method": "Plane-wave PAW DFT in our DFT code, at Γ, in fixed periodic cells with one added atom of the guest. Many starts were proposed by a learned potential, and r²SCAN found every structure here, with a cutoff of 330 eV, coarse grids and a held total spin. Energies are single points at those structures, with a free spin and the program's search for lower electronic states, in r²SCAN, r²SCAN+rVV10 and PBEsol at 570 eV, and in HSE06 and DD-PBE0 at 510 eV. (The cutoffs are smooth, and the program's warnings quote their upper ends, 10% higher.) Another method may prefer another site, spin or path than r²SCAN's. DD-PBE0 is PBE0 with 1/ε∞ of exact exchange, here 0.44. A full shell with a wide gap was tested for a magnetic state only in r²SCAN. There is no spin–orbit coupling, and no thermal or zero-point term. A cell's highest filled and lowest empty Kohn–Sham levels are given where they lie at the guest, shifted for its images, which can put them outside the gap.", "cells": "The film is modelled by 6 periodic cells, with no surface, which were chosen from 8 for a low energy, a wide gap and few dangling bonds. First the learned potential PET-MAD-S 1.6 quenched them from the melt at a median rate of about 70 K/ps, with springs to keep hot anions from pairing. r²SCAN, in an earlier build of our DFT code, then aged each by keeping whichever of over 100 local disturbances lowered it, and r²SCAN+rVV10 relaxed it to zero stress. This record uses 2 of them.", "check_against_measurements": "We found no measured energy of solution or charge level to check these against. Ten ions' bonds in silica, two silicate glasses and As₂Se₃ were a mean of 3.7% from those in X-ray absorption, and mostly too long, which missed our mark of 3%. The measured ions have compensating charges nearby, which these lack, and six are in a glass of another composition.", "known_errors": "Cells scatter by a median 0.14 eV, and in 10 trials another seed's first search moved the stablest energy by a mean of 0.15 eV (each about 6% of a typical one), and at worst by 0.65 eV. In cells four times as large, 9 energies at charge +1 moved by a mean of 0.02 eV (about 1%), 16 at +2 by 0.10 eV (2%), and 10 at higher charges by 0.25 eV (5%), and at worst by 0.53 eV. About a tenth of charged sites have a potential that is centred away from the guest, and can be further off. VASP's r²SCAN, at the same structures, differed from 21 energies of solution by a mean of 0.04 eV (1.5%). A search twice as hard found a site over 0.1 eV lower for 16 of 81 charges, and ended that much higher for 3. Real films have rarer and deeper sites, and other defects, than a few small cells do, and their density may differ.", "film_alone": {"atoms_in_a_cell": {"Na": 24, "O": 60, "Si": 24}, "density_g_per_cm3": 2.49, "r²SCAN_permittivity_at_Γ_as_a_median_of_three_cells": {"static": 5.92, "optical": 2.27}, "gap_at_Γ_eV": {"r²SCAN": 4.28, "r²SCAN+rVV10": 4.16, "PBEsol": 3.69, "HSE06": 5.36, "DD-PBE0": 8.0}}, "definitions": "An energy of solution is that of moving one atom from its own crystal (fcc Au, relaxed in each semilocal method on a dense mesh), or from the vacuum, to the lowest site found in a cell. Any electrons go to or from the middle of that method's gap. A real contact sets another Fermi level, and each eV higher adds the charge × 1 eV, so a negative energy needn't mean that the metal dissolves. A charge is the whole cell's, and needn't be the guest's oxidation state. Its images are corrected by Kumagai and Oba's scheme. Charges from −1 to +3 were tried. A learned potential relaxed over 100 starts in a cell, in its voids and its bonds, and at each charge r²SCAN relaxed the lowest few and some others. In cell 1 r²SCAN also started from low sites found there for Ru and W. In cell 2 r²SCAN also started from low sites found there for Co and Zn. The guest replaces no atom, so a slow reaction with the film could end lower. A charge has values only if r²SCAN leaves no loose electron, hole or spin in the film in at least half of the cells, though the film's own bonds may take up or give a pair of electrons. A level under 0 or over the gap lies in a band. Two of the film's atoms count as bonded up to 0.33 Å over their covalent radii's sum, unless both are Si, Ge, B or P and they share two or more N, O or C neighbours. A bond is listed as broken or made only if their distance also changes by over 0.5 Å, and a metal's contacts with metals, Si or Ge aren't listed.", "stablest_charge_at_mid-gap": {"r²SCAN": "+1", "r²SCAN+rVV10": "+1", "PBEsol": "+1", "HSE06": "+1", "DD-PBE0": "+1"}, "its_mean_energy_of_solution_eV": {"from_its_crystal": {"r²SCAN": 1.59, "r²SCAN+rVV10": 1.53, "PBEsol": 1.72}, "from_the_free_atom": {"r²SCAN": -1.84, "r²SCAN+rVV10": -2.29, "PBEsol": -2.02, "HSE06": -1.52, "DD-PBE0": -1.84}}, "references'_moments_μB": {"the_free_atom": 1.0}, "mean_charge_levels_over_the_valence_edge_eV": {"r²SCAN": {"+3/+1": 0.3, "+1/−1": 2.66}, "r²SCAN+rVV10": {"+3/+1": 0.3, "+1/−1": 2.65}, "PBEsol": {"+3/+1": 0.23, "+1/−1": 2.45}, "HSE06": {"+3/+1": 1.11, "+1/−1": 3.6}, "DD-PBE0": {"+3/+1": 2.59, "+1/−1": 5.35}}, "methods_agree_on": {"the_stablest_charge": true, "the_sign_from_its_crystal": true, "the_sign_from_the_free_atom": true}, "by_charge": {"−1": {"mean_from_its_crystal_eV": {"r²SCAN": 2.62, "r²SCAN+rVV10": 2.66, "PBEsol": 2.92}, "r²SCAN_lowest_sites": {"cell 1": {"from_its_crystal_eV": 2.3, "charge_correction_in_that_eV": 0.32, "film's_bonds_changed": {"broken": {"Na–O": 14, "Si–O": 1}, "made": {"Na–O": 19}}, "neighbours_Å": "O 2.24, Si 2.27, Na 3.41, Na 3.42", "guest's_Bader_charge_e": -0.67, "cell's_moment_μB": 0, "highest_filled_level": {"over_the_film's_valence_edge_eV": 1.41, "share_on_the_guest": 0.46}}, "cell 2": {"from_its_crystal_eV": 2.94, "charge_correction_in_that_eV": 0.36, "film's_bonds_changed": {"broken": {"Na–O": 3}}, "neighbours_Å": "Na 2.72, Na 2.92, Na 2.97, Na 3.02", "guest's_Bader_charge_e": -0.76, "cell's_moment_μB": 0, "highest_filled_level": {"over_the_film's_valence_edge_eV": 2.35, "share_on_the_guest": 0.6}}}}, "0": {"mean_from_its_crystal_eV": {"r²SCAN": 2.5, "r²SCAN+rVV10": 2.5, "PBEsol": 2.84}, "r²SCAN_lowest_sites": {"cell 1": {"from_its_crystal_eV": 2.47, "film's_bonds_changed": {"broken": {"Na–O": 3}, "made": {"Na–O": 4}}, "neighbours_Å": "O 2.19, Na 2.90, Na 3.05, Na 3.16, Na 3.25, Na 3.29", "guest's_Bader_charge_e": -0.21, "cell's_moment_μB": 1.0, "guest's_Hirshfeld_moment_μB": 0.55, "highest_filled_level": {"over_the_film's_valence_edge_eV": 1.45, "share_on_the_guest": 0.52}, "lowest_empty_level": {"over_the_film's_valence_edge_eV": 2.76, "share_on_the_guest": 0.52}}, "cell 2": {"from_its_crystal_eV": 2.53, "film's_bonds_changed": "none", "neighbours_Å": "O 2.18, Na 2.81, Na 2.91, Na 3.13", "guest's_Bader_charge_e": -0.18, "cell's_moment_μB": 1.0, "guest's_Hirshfeld_moment_μB": 0.59, "highest_filled_level": {"over_the_film's_valence_edge_eV": 1.33, "share_on_the_guest": 0.54}, "lowest_empty_level": {"over_the_film's_valence_edge_eV": 2.73, "share_on_the_guest": 0.54}}}}, "+1": {"mean_from_its_crystal_eV": {"r²SCAN": 1.59, "r²SCAN+rVV10": 1.53, "PBEsol": 1.72}, "r²SCAN_lowest_sites": {"cell 1": {"from_its_crystal_eV": 1.49, "charge_correction_in_that_eV": 0.25, "film's_bonds_changed": {"broken": {"Na–O": 4, "Si–O": 1}, "made": {"Na–O": 3, "Si–O": 1}}, "guest's_Bader_charge_e": 0.36, "cell's_moment_μB": 0}, "cell 2": {"from_its_crystal_eV": 1.68, "charge_correction_in_that_eV": 0.22, "film's_bonds_changed": {"broken": {"Na–O": 2}}, "neighbours_Å": "O 2.00, O 2.02, Na 2.79", "guest's_Bader_charge_e": 0.36, "cell's_moment_μB": 0}}}, "+3": {"mean_from_its_crystal_eV": {"r²SCAN": 5.27, "r²SCAN+rVV10": 5.09, "PBEsol": 4.95}, "r²SCAN_lowest_sites": {"cell 1": {"from_its_crystal_eV": 4.88, "charge_correction_in_that_eV": 2.1, "film's_bonds_changed": {"broken": {"Na–O": 10, "Si–O": 1}, "made": {"Na–O": 8, "Si–O": 1}}, "neighbours_Å": "O 1.95, O 1.98, O 2.03, O 2.06, Na 3.36", "guest's_Bader_charge_e": 1.24, "cell's_moment_μB": 0, "lowest_empty_level": {"over_the_film's_valence_edge_eV": 0.74, "share_on_the_guest": 0.43}}, "cell 2": {"from_its_crystal_eV": 5.65, "charge_correction_in_that_eV": 1.95, "film's_bonds_changed": {"broken": {"Na–O": 28, "Si–O": 1}, "made": {"Na–O": 26, "Si–O": 1}}, "neighbours_Å": "O 1.97, O 1.98, O 1.99, O 2.00, Na 3.40", "guest's_Bader_charge_e": 1.27, "cell's_moment_μB": 0, "lowest_empty_level": {"over_the_film's_valence_edge_eV": 0.55, "share_on_the_guest": 0.44}, "atoms_within_3.6_Å_of_the_guest_xyz": "O -1.50 0.75 -1.02; O -0.44 -1.75 -0.83; O 1.54 -0.74 1.03; O 0.52 1.78 0.74; Si 1.69 2.63 -0.04; Na 2.03 -2.45 -0.57; Si 1.47 -1.51 2.46; Si -0.45 -2.20 -2.42; Na -2.26 0.42 2.50; Si -3.11 0.73 -1.19; O 1.34 2.73 -1.66"}}}}, "run_times": ["the guest's starting places, by geometry alone, 2 runs: 8 to 11 s each on 4 vCPUs (AMD EPYC 9755).", "relaxations with a learned potential, and not DFT, 20 runs (109 atoms): 7 to 58 s each on one shared H100.", "relaxations at each charge, in r²SCAN at the searches' cutoff, in our DFT code, 2 runs (109 atoms): 106 to 144 s each on one H100.", "relaxations at each charge, in r²SCAN at the searches' cutoff, in our DFT code, 10 runs (109 atoms): 198 to 857 s each on 4 vCPUs (AMD EPYC 9755).", "relaxations of the film with the guest taken out, in r²SCAN at the searches' cutoff, in our DFT code, 4 runs (108 atoms): 330 to 702 s each on 4 vCPUs (AMD EPYC 9755).", "single points in r²SCAN, with the search for lower states, in our DFT code, 4 runs (108 atoms): 74 to 268 s each on 8 vCPUs (AMD EPYC 9755).", "single points in r²SCAN, then r²SCAN+rVV10, then PBEsol, with the search for lower states, in our DFT code, 12 runs (108 to 109 atoms): 43 to 277 s each on 8 vCPUs (AMD EPYC, AMD EPYC 9755).", "single points in HSE06, then DD-PBE0, with the search for lower states, in our DFT code, 2 runs (108 atoms): 13 to 14 s each on one H200.", "single points in HSE06, then DD-PBE0, with the search for lower states, in our DFT code, 10 runs (109 atoms): 16 to 44 s each on one H100.", "the free atom in r²SCAN, in our DFT code (1 atoms): 26 s on 8 vCPUs (AMD EPYC).", "the free atom in r²SCAN+rVV10, in our DFT code (1 atoms): 33 s on 8 vCPUs (AMD EPYC).", "the free atom in PBEsol, in our DFT code (1 atoms): 16 s on 8 vCPUs (AMD EPYC).", "the free atom in HSE06, in our DFT code (1 atoms): 22 s on 8 vCPUs (AMD EPYC).", "the free atom in DD-PBE0, in our DFT code (1 atoms): 38 s on 8 vCPUs (AMD EPYC 9755).", "the guest's own crystal, relaxed in r²SCAN, in our DFT code (1 atoms): 10 s on 8 vCPUs (AMD EPYC).", "the guest's own crystal, relaxed in r²SCAN+rVV10, in our DFT code (1 atoms): 11 s on 8 vCPUs (AMD EPYC).", "the guest's own crystal, relaxed in PBEsol, in our DFT code (1 atoms): 8 s on 8 vCPUs (AMD EPYC)."]}